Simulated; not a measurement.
{"series": "The ions of WCl₃₋ₙBrₙ, in the gas", "what_changes": "the number of Cl ligands that Br replaces, n", "about": "These values are gathered from the members' own records, and the series may have further members that aren't given here. A pair of members is compared in the methods that have both. The methods disagree on it if two put it in opposite orders, each by more than any stated margin, and it's otherwise too close to tell if one is within that margin. Signs are counted likewise. A percentage is null where the mean size is within the margin. Agreement between methods doesn't show that they're right.", "quantities": [{"quantity": "the vertical ionisation energy, in eV", "methods_and_checks": ["Single points in PySCF, in a triple-zeta basis with diffuse functions (quadruple zeta for CCSD(T)), on ωB97X-D3(BJ) structures, with a shared spin–orbit shift and, unless the value is vertical, zero-point energy. A member may never have been made. The check that follows covers only the members that are marked as within it. On 24 measured vertical ionisation energies of transition metals' compounds (d⁰ and d¹⁰ halides and oxides, metallocenes and two carbonyls), ωB97M-V is off by a mean of 0.22 eV (2.3%), which passes the limit of 5% that was set beforehand, as do its trends."], "members": [{"member": "WCl3", "ωB97M-V": 8.54, "PBE0-D3(BJ)": 8.47, "r²SCAN-D4": 8.28, "B2GP-PLYP-D3(BJ)": 8.34, "CCSD(T)": 8.43}, {"member": "WCl2Br", "ωB97M-V": 8.44, "PBE0-D3(BJ)": 8.35, "r²SCAN-D4": 8.15, "B2GP-PLYP-D3(BJ)": 8.21, "CCSD(T)": 8.31}, {"member": "WClBr2", "ωB97M-V": 8.36, "PBE0-D3(BJ)": 8.23, "r²SCAN-D4": 8.04, "B2GP-PLYP-D3(BJ)": 8.09, "CCSD(T)": 8.2}, {"member": "WBr3", "ωB97M-V": 8.28, "PBE0-D3(BJ)": 8.13, "r²SCAN-D4": 7.94, "B2GP-PLYP-D3(BJ)": 7.97, "CCSD(T)": 8.09}], "agreement": {"margin": 0.05, "all methods": {"on_each_member's_sign": {"agree": 4, "disagree": 0}, "on_each_pair's_order": {"agree": 6, "disagree": 0}}, "PBE0-D3(BJ) against ωB97M-V": {"on_each_member's_sign": {"agree": 4, "disagree": 0}, "on_each_pair's_order": {"agree": 6, "disagree": 0}, "mean_difference": -0.11, "mean_absolute_difference_as_percent_of_the_mean_size": 1.3, "mean_absolute_difference_in_changes_between_members_as_percent_of_their_mean_size": 32.6}, "r²SCAN-D4 against ωB97M-V": {"on_each_member's_sign": {"agree": 4, "disagree": 0}, "on_each_pair's_order": {"agree": 6, "disagree": 0}, "mean_difference": -0.302, "mean_absolute_difference_as_percent_of_the_mean_size": 3.6, "mean_absolute_difference_in_changes_between_members_as_percent_of_their_mean_size": 31.4}, "B2GP-PLYP-D3(BJ) against ωB97M-V": {"on_each_member's_sign": {"agree": 4, "disagree": 0}, "on_each_pair's_order": {"agree": 6, "disagree": 0}, "mean_difference": -0.252, "mean_absolute_difference_as_percent_of_the_mean_size": 3.0, "mean_absolute_difference_in_changes_between_members_as_percent_of_their_mean_size": 43.0}, "CCSD(T) against ωB97M-V": {"on_each_member's_sign": {"agree": 4, "disagree": 0}, "on_each_pair's_order": {"agree": 6, "disagree": 0}, "mean_difference": -0.147, "mean_absolute_difference_as_percent_of_the_mean_size": 1.8, "mean_absolute_difference_in_changes_between_members_as_percent_of_their_mean_size": 31.4}}}, {"quantity": "the adiabatic ionisation energy, in eV", "methods_and_checks": ["Single points in PySCF, in a triple-zeta basis with diffuse functions (quadruple zeta for CCSD(T)), on ωB97X-D3(BJ) structures, with a shared spin–orbit shift and, unless the value is vertical, zero-point energy. A member may never have been made. Each ion has the lowest form that any start reached. Other isomers weren't searched for, and may lie lower. The check that follows covers only the members that are marked as within it. On 23 measured adiabatic ionisation energies of transition metals' compounds (small oxides, carbonyls, Cp compounds and three monofluorides), ωB97M-V is off by a mean of 0.22 eV (2.9%), which passes the limit of 5% that was set beforehand, as do its trends."], "members": [{"member": "WCl3", "note": "The singlet of WCl3⁺ lies too close to its triplet to be sure of its spin.", "ωB97M-V": 8.31, "PBE0-D3(BJ)": 8.22, "r²SCAN-D4": 8.07, "B2GP-PLYP-D3(BJ)": 8.13, "CCSD(T)": 8.25}, {"member": "WCl2Br", "note": "The singlet of WCl2Br⁺ lies too close to its triplet to be sure of its spin.", "ωB97M-V": 8.22, "PBE0-D3(BJ)": 8.12, "r²SCAN-D4": 7.97, "B2GP-PLYP-D3(BJ)": 8.01, "CCSD(T)": 8.15}, {"member": "WClBr2", "note": "The singlet of WClBr2⁺ lies too close to its triplet to be sure of its spin.", "ωB97M-V": 8.15, "PBE0-D3(BJ)": 8.03, "r²SCAN-D4": 7.87, "B2GP-PLYP-D3(BJ)": 7.91, "CCSD(T)": 8.06}, {"member": "WBr3", "note": "The singlet of WBr3⁺ lies too close to its triplet to be sure of its spin.", "ωB97M-V": 8.1, "PBE0-D3(BJ)": 7.95, "r²SCAN-D4": 7.79, "B2GP-PLYP-D3(BJ)": 7.82, "CCSD(T)": 7.98}], "agreement": {"margin": 0.05, "all methods": {"on_each_member's_sign": {"agree": 4, "disagree": 0}, "on_each_pair's_order": {"agree": 5, "disagree": 0, "too_close_to_tell": 1}}, "PBE0-D3(BJ) against ωB97M-V": {"on_each_member's_sign": {"agree": 4, "disagree": 0}, "on_each_pair's_order": {"agree": 5, "disagree": 0, "too_close_to_tell": 1}, "mean_difference": -0.115, "mean_absolute_difference_as_percent_of_the_mean_size": 1.4, "mean_absolute_difference_in_changes_between_members_as_percent_of_their_mean_size": 28.6}, "r²SCAN-D4 against ωB97M-V": {"on_each_member's_sign": {"agree": 4, "disagree": 0}, "on_each_pair's_order": {"agree": 5, "disagree": 0, "too_close_to_tell": 1}, "mean_difference": -0.27, "mean_absolute_difference_as_percent_of_the_mean_size": 3.3, "mean_absolute_difference_in_changes_between_members_as_percent_of_their_mean_size": 34.3}, "B2GP-PLYP-D3(BJ) against ωB97M-V": {"on_each_member's_sign": {"agree": 4, "disagree": 0}, "on_each_pair's_order": {"agree": 5, "disagree": 0, "too_close_to_tell": 1}, "mean_difference": -0.228, "mean_absolute_difference_as_percent_of_the_mean_size": 2.8, "mean_absolute_difference_in_changes_between_members_as_percent_of_their_mean_size": 47.1}, "CCSD(T) against ωB97M-V": {"on_each_member's_sign": {"agree": 4, "disagree": 0}, "on_each_pair's_order": {"agree": 5, "disagree": 0, "too_close_to_tell": 1}, "mean_difference": -0.085, "mean_absolute_difference_as_percent_of_the_mean_size": 1.0, "mean_absolute_difference_in_changes_between_members_as_percent_of_their_mean_size": 28.6}}}, {"quantity": "the adiabatic electron affinity, in eV", "methods_and_checks": ["Single points in PySCF, in a triple-zeta basis with diffuse functions (quadruple zeta for CCSD(T)), on ωB97X-D3(BJ) structures, with a shared spin–orbit shift and, unless the value is vertical, zero-point energy. A member may never have been made. Each ion has the lowest form that any start reached. Other isomers weren't searched for, and may lie lower. The check that follows covers only the members that are marked as within it. On 36 measured adiabatic electron affinities of transition metals' compounds (mostly oxides and carbonyls, with only two halides), ωB97M-V is off by a mean of 0.20 eV (9.8%), which passes the limit of 12% that was set beforehand, as do its trends."], "members": [{"member": "WCl3", "ωB97M-V": 1.84, "PBE0-D3(BJ)": 1.79, "r²SCAN-D4": 1.73, "B2GP-PLYP-D3(BJ)": 1.74, "CCSD(T)": 1.85}, {"member": "WCl2Br", "ωB97M-V": 1.94, "PBE0-D3(BJ)": 1.87, "r²SCAN-D4": 1.81, "B2GP-PLYP-D3(BJ)": 1.82, "CCSD(T)": 1.94}, {"member": "WClBr2", "ωB97M-V": 2.04, "PBE0-D3(BJ)": 1.96, "r²SCAN-D4": 1.89, "B2GP-PLYP-D3(BJ)": 1.9, "CCSD(T)": 2.03}, {"member": "WBr3", "ωB97M-V": 2.11, "PBE0-D3(BJ)": 2.02, "r²SCAN-D4": 1.95, "B2GP-PLYP-D3(BJ)": 1.95, "CCSD(T)": 2.1}], "agreement": {"margin": 0.05, "all methods": {"on_each_member's_sign": {"agree": 4, "disagree": 0}, "on_each_pair's_order": {"agree": 5, "disagree": 0, "too_close_to_tell": 1}}, "PBE0-D3(BJ) against ωB97M-V": {"on_each_member's_sign": {"agree": 4, "disagree": 0}, "on_each_pair's_order": {"agree": 6, "disagree": 0}, "mean_difference": -0.0725, "mean_absolute_difference_as_percent_of_the_mean_size": 3.7, "mean_absolute_difference_in_changes_between_members_as_percent_of_their_mean_size": 14.3}, "r²SCAN-D4 against ωB97M-V": {"on_each_member's_sign": {"agree": 4, "disagree": 0}, "on_each_pair's_order": {"agree": 6, "disagree": 0}, "mean_difference": -0.138, "mean_absolute_difference_as_percent_of_the_mean_size": 6.9, "mean_absolute_difference_in_changes_between_members_as_percent_of_their_mean_size": 18.7}, "B2GP-PLYP-D3(BJ) against ωB97M-V": {"on_each_member's_sign": {"agree": 4, "disagree": 0}, "on_each_pair's_order": {"agree": 5, "disagree": 0, "too_close_to_tell": 1}, "mean_difference": -0.13, "mean_absolute_difference_as_percent_of_the_mean_size": 6.6, "mean_absolute_difference_in_changes_between_members_as_percent_of_their_mean_size": 22.0}, "CCSD(T) against ωB97M-V": {"on_each_member's_sign": {"agree": 4, "disagree": 0}, "on_each_pair's_order": {"agree": 6, "disagree": 0}, "mean_difference": -0.0025, "mean_absolute_difference_as_percent_of_the_mean_size": 0.4, "mean_absolute_difference_in_changes_between_members_as_percent_of_their_mean_size": 7.7}}}, {"quantity": "the peak of the total cross section for ionisation by electrons, in Å²", "methods_and_checks": ["The binary-encounter-Bethe (BEB) model, on PySCF's Hartree–Fock orbitals with its threshold moved to DFT's ionisation energy, or on G₀W₀'s levels from ωB97X-D3(BJ). Both have core potentials beyond Ne. On 1 measured peak cross section of a transition metal's compound, BEB on Hartree–Fock's levels is off by 0.30 Å² (2.0%), but that is too few to judge."], "members": [{"member": "WCl3", "BEB on Hartree–Fock's levels": 13.7, "BEB on G₀W₀'s levels": 15.6}, {"member": "WCl2Br", "BEB on Hartree–Fock's levels": 14.2, "BEB on G₀W₀'s levels": 16.5}, {"member": "WClBr2", "BEB on Hartree–Fock's levels": 15.0, "BEB on G₀W₀'s levels": 17.4}, {"member": "WBr3", "BEB on Hartree–Fock's levels": 16.2, "BEB on G₀W₀'s levels": 18.4}], "agreement": {"BEB on G₀W₀'s levels against BEB on Hartree–Fock's levels": {"on_each_member's_sign": {"agree": 4, "disagree": 0}, "on_each_pair's_order": {"agree": 6, "disagree": 0}, "mean_difference": 2.2, "mean_absolute_difference_as_percent_of_the_mean_size": 14.9, "mean_absolute_difference_in_changes_between_members_as_percent_of_their_mean_size": 19.3}}}, {"quantity": "the mean static electronic polarisability, in Å³", "methods_and_checks": ["ωB97M-V without its VV10 term, in PySCF, with all electrons in x2c-TZVPPall and diffuse functions. The polarisability is the electronic part alone, from the dipole in small static fields. The check that follows covers only the members that are marked as within it. On 16 measured polarisabilities (of hydrides, halides, three metallocenes and OsO4), ωB97M-V is off by a mean of 0.31 Å³ (3.6%), which passes the limit of 6% that was set beforehand, as do its trends."], "members": [{"member": "WCl3", "ωB97M-V": 12.3}, {"member": "WCl2Br", "ωB97M-V": 13.5}, {"member": "WClBr2", "ωB97M-V": 14.7}, {"member": "WBr3", "ωB97M-V": 15.9}]}]}